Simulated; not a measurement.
{"formula": "CuInSe2", "space_group": "P3m1", "property": "relaxed structure and formation energy", "method": {"name": "r²SCAN+rVV10", "program": "dft", "known_error": "On compounds with a large volume per atom in our tests, it missed measured formation enthalpies by 0.06 eV per atom and volumes by 1.7% on average. Its competing phases and elements may have used any of our builds. Put on one zero, their energies agreed within 0.13 meV per atom in nine of ten, but about one magnetic run in fifty ended in another state."}, "notes": ["A learned potential took the relaxation's first steps, and DFT finished it. No distortion of lower symmetry was looked for, except any that an order of spins or orbitals brings, so the crystal may be unstable against one.", "The hull is built from a list of measured and predicted phases of these elements, in the same method. Most of those were relaxed by a learned potential and then loosely by DFT, which in a few left the potential's cell as it was.", "In our tests the cohesive energies of 22 transition metals missed by 0.4 eV per atom on average, and a compound carries its elements' errors in proportion.", "A label such as Se1 counts that element's sites, in the structure's order.", "The formation energy is relative to fcc Cu, fcc In and trigonal Se.", "The relaxed crystal is itself among the listed phases, one from the Materials Project.", "r²SCAN+rVV10 puts Cu's and Ag's filled d levels too high, so such a compound's gap is typically 0.6 to 1.1 eV too narrow, and can close."], "caution": "Some of these results are doubtful; see the notes after them.", "structure": {"cell": {"a": 4.074, "c": 6.74}, "sites": [["Cu", "1a", 0, 0, 0], ["In", "1b", "1/3", "2/3", 0.4433], ["Se", "1a", 0, 0, 0.6289], ["Se", "1b", "1/3", "2/3", 0.0683]], "relaxed_in": "r²SCAN+rVV10", "before_relaxation": {"source": "a calculated one from the Alexandria database", "space_group": "P3m1", "cell": {"a": 4.146, "c": 6.847}, "sites": [["Cu", "1a", 0, 0, 0], ["In", "1b", "1/3", "2/3", 0.4425], ["Se", "1a", 0, 0, 0.6266], ["Se", "1b", "1/3", "2/3", 0.0663]]}}, "values": {"formation_energy_eV_per_atom": -0.47, "energy_above_hull_meV_per_atom": 67, "cohesive_energy_eV_per_atom": 3.52, "band_gap_eV": 0.0, "states_at_fermi_level_per_eV_per_atom": 0.11, "unenhanced_sommerfeld_coefficient_mJ_per_K2_per_mol_of_atoms": 0.25, "density_g_per_cm3": 5.76, "volume_Å3_per_atom": 24.22, "magnetic_order": "none", "dimensions_of_bonding": 3, "is_polar": true, "nearest_neighbours_Å": {"Cu–Se": 2.4, "In–Se": 2.53}, "neighbours": {"Cu": "4 Se (3 at 2.40 and 1 at 2.50 Å) [CuSe₄, with angles of 101 and 116°]", "In": "4 Se (1 at 2.53 and 3 at 2.66 Å) [InSe₄ tetrahedron, angles 100 to 118°]", "Se1": "1 Cu at 2.50 Å and 3 In at 2.66 Å", "Se2": "3 Cu at 2.40 Å and 1 In at 2.53 Å"}, "shortest_distances_of_other_pairs_Å": {"Cu–In": 3.8}, "lowest_mixture_of_other_formulas": [{"formula": "CuIn3Se5", "space_group": "P1", "share_of_atoms": 0.562, "formation_energy_eV_per_atom": -0.611, "structure_is_from": "the Materials Project"}, {"formula": "Cu2InSe3", "space_group": "Cc", "share_of_atoms": 0.375, "formation_energy_eV_per_atom": -0.429, "structure_is_from": "OQMD"}, {"formula": "Cu", "share_of_atoms": 0.062}], "energy_above_that_mixture_meV_per_atom": 35}, "measured": ["Measured on CuInSe2 (phase not stated): band gap 1.04 eV (77 K, electroreflectance).", "Measured on CuInSe2 (I-42d): band gap 1.04 eV (298 K).", "Measured on CuInSe2 (I-42d): band gap 1.06 eV.", "Measured on CuInSe2 (I-42d): cohesive energy 3.239 eV per atom (mass spectrometry).", "Measured on CuInSe2 (I-42d): cohesive energy 3.239 eV per atom (heat of atomization).", "Measured on CuInSe2 (I-42d): density 5.75 g/cm³.", "Measured on CuInSe2 (chalcopyrite, I-42d): density 5.77 g/cm³.", "Measured on CuInSe2 (I-42d): formation enthalpy -200 kJ/mol.", "Measured on InCuSe2 (I-42d): volume 24.30 Å³/atom (293 K, diffraction).", "Measured on InCuSe2 (I-42d): volume 24.26 Å³/atom (diffraction).", "Measured on InCuSe2 (I-42d): volume 24.24 Å³/atom (diffraction)."], "notes_on_the_results": {"notes": ["The states at the Fermi level are averaged over about 0.1 eV. Its bands overlap so little that this average may be what gives it most of them, so they and the Sommerfeld coefficient are only rough.", "Through its 4 Se, Cu shares corners with 6 Cu (Cu–Se–Cu 116°) and 6 In. Through its 4 Se, In shares corners with 6 Cu and 6 In (In–Se–In 100°).", "The crystal lies 67 meV per atom above another structure of this formula, a measured one (COD 1563481) in space group I-42d. That structure has a formation energy of −0.537 eV per atom and 24.2 Å³ per atom, and is listed with 8 atoms in its primitive cell. On its own mesh of k-points, that structure's gap is zero in r²SCAN+rVV10.", "No lower state came from starting with parallel spins.", "It has no gap, as the valence and conduction bands overlap, by at least 0.10 eV."]}, "run_times": {"relaxation_and_ground_state": ["The learned potential PET-MAD, first guess at the structure, which DFT may not use (4 atoms): 11 s on 4 vCPUs (AMD EPYC).", "r²SCAN+rVV10 single point, 4 runs (4 atoms): from 10 s (144 k-points, spin-polarised) to 14 s (450 k-points, spin-polarised, light settings) on 4 vCPUs (AMD EPYC), summing to 48 s.", "r²SCAN+rVV10 relaxation (4 atoms, 450 k-points, 6 steps): 16 s on 4 vCPUs (AMD EPYC).", "r²SCAN+rVV10 relaxation (4 atoms, 2,560 k-points, 5 steps): 15 s on 16 vCPUs (AMD EPYC).", "r²SCAN+rVV10 single point with band energies, 3 runs (4 atoms, 576 k-points): from 12 s (bands at 34 k-points) to 27 s (bands at 274 k-points) on 4 vCPUs (AMD EPYC), summing to 54 s.", "r²SCAN+rVV10 single point with band energies (4 atoms, 576 k-points, bands at 916 k-points): 14 s on 16 vCPUs (AMD EPYC).", "Together these used 16 vCPU-minutes."]}}